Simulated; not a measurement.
{"formula": "InGaVF6", "space_group": "P312", "property": "quasiparticle band gap", "method": {"name": "G₀W₀ from r²SCAN, without phonons or spin–orbit coupling, but for the values that name the coupling", "program": "VASP 6.6.1", "known_error": "In our tests on 16 magnetic insulators of 3d metals, G₀W₀ from r²SCAN missed the measured gap, mostly an optical one, by 0.35 eV on average and by 1.1 at worst, and was usually too narrow."}, "notes": ["The d orbitals of V are filled as in the ground state, but neither r²SCAN nor G₀W₀ has a U.", "Whether the gap is direct is judged in the zone of the magnetic cell, which is twice as large as the crystal's primitive cell and folds its bands.", "Excitations within a partly filled d shell can absorb light far below this gap.", "VASP gives the quasiparticle levels, in the ground state's magnetic order, and our own scripts extrapolate them in k-points and basis and interpolate them between k-points.", "The remaining notes are on the crystal's structure and ground state.", "r²SCAN+U can choose the wrong magnetic order, or give one to a crystal that really has none."], "caution": "Some of these results are doubtful; see the notes after them.", "structure": {"cell": {"a": 5.356, "c": 5.915}, "sites": [["In", "1a", 0, 0, 0], ["Ga", "1d", "1/3", "2/3", 0.5], ["V", "1f", "2/3", "1/3", 0.5], ["F", "6l", 0.0262, 0.384, 0.3212]], "relaxed_in": "r²SCAN+U (U = 1 eV on V)", "starting_structure": "a calculated one from the Alexandria database"}, "values": {"band_gap_eV": 4.32, "gap_type": "direct, or nearly so", "least_direct_gap_eV": 4.32, "numerical_error_eV": 0.17, "band_gap_with_spin_orbit_eV": 4.3, "band_gap_in_r²SCAN_eV": 1.67, "quasiparticle_weight_at_valence_top": 0.74, "quasiparticle_weight_at_conduction_bottom": 0.84}, "ground_state": {"method": "r²SCAN+U", "program": "our DFT code", "energy_above_hull_meV_per_atom": 40, "band_gap_eV": 2.22, "magnetic_order": "antiferromagnetic", "kind_of_order_is_decided_in_this_method": false}, "notes_on_the_results": {"notes": ["Other k-points, in another valley or along a flat band, lie so near an edge in energy that whether the gap is direct is too close to tell.", "By their charge within the atoms' spheres, the states at the top are 80% V d, and those at the bottom 7% In p. At the bottom, most of the charge lies between the spheres. At the k-points that were calculated, the lowest empty level with 35% or more of its charge in d orbitals lies 1.87 eV above the bottom. It has 36% in them, with most on V. In r²SCAN that margin is 1.44 eV. In these runs r²SCAN's own gap is 1.67 eV, and these two states lie 1.72 eV apart in it. The electrons' permittivity ε∞, in the RPA on r²SCAN's orbitals, is 2.4 on the finest mesh. The quasiparticles' weights Z are 0.74 at the top and 0.84 at the bottom.", "Convergence: meshes of 2, 8 and 12 k-points, with the screening and the empty bands cut off at 100 eV, put the two edge states 3.98 eV apart. Extrapolating the mesh changes that by 0.00 eV, and extrapolating the basis by +0.34 eV. These steps are numerical, and only their sum is G₀W₀'s gap. The basis's effect was found on a coarse mesh, in the chemical cell with parallel spins, with cutoffs of up to 370 eV, and carried to these states by a fit on their orbitals. The gap's numerical error is about ±0.17 eV, mostly from the basis.", "With spin–orbit coupling and the spins along c, the gap is 4.30 eV and the lowest empty d level lies 1.87 eV above the bottom. The shifts are those of like states in self-consistent r²SCAN+U, at the edges' k-points and others near them in energy. That run has a U of 4 eV, starts from the collinear filling of the d orbitals, and tries no other.", "The remaining notes are on the crystal's structure and ground state.", "The magnetic order is undecided, since the lowest states are too close to rank with confidence.", "The gap depends on the order: in r²SCAN+U and on the same k-points, another state, with a net moment of 3.0 μB per formula unit, has a gap that is 0.07 eV narrower."]}, "run_times": {"this_property": ["Our DFT code, r²SCAN+U single point with band energies (18 atoms, 192 k-points, bands at 3 k-points, spin-polarised): 14 s on 16 vCPUs (AMD EPYC)."]}}